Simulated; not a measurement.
{"formula": "Rb2MnSnTe4", "space_group": "Fddd", "property": "Mössbauer parameters", "of": {"nucleus": "119Sn"}, "method": {"name": "r²SCAN+rVV10", "program": "dft", "known_error": "In our tests its isomer shifts missed 27 measured ones by 0.12 mm/s on average, and its splittings were typically a quarter off, and too large for tin(II)."}, "notes": ["The parameters are for atoms at rest. Velocities are for the γ ray of 23.87 keV. The splitting has the sign of eQVzz, for the excited level's tabulated quadrupole moment Q of −132 mb (Stone, IAEA, INDC(NDS)-0833, 2021).", "The hyperfine field rests on the calculated magnetic order, leaves out its orbital and dipolar parts, and isn't given as a value. At Sb in Pd₂MnSb it was 15% too large (Phys. Rev. C 13, OSTI 7362589).", "The isomer shift is against CaSnO₃ or SnO₂, from the density at the nucleus by a straight line that is fitted to the measured shifts of 27 sites. How well it ranks similar crystals hasn't been tested.", "Spin–orbit coupling is left out, which can move the gradients at and beside Sn and Te. In our tests it moved some heavy elements' by next to nothing, and Bi's in Bi₂Se₃ by over half.", "The gradients are those of the magnetic state, whose order, uneven filling of the orbitals or slight distortion can give a site a gradient or an asymmetry that the structure's symmetry forbids.", "The remaining notes are on the crystal's structure and ground state.", "Without a U, the gap in r²SCAN+rVV10 of a compound with moments on an open d shell can be several times too narrow.", "With spin–orbit coupling a gap in r²SCAN+rVV10 is usually too narrow, so it needn't be nearer the real one than the gap without.", "r²SCAN+rVV10 can choose the wrong magnetic order, or give one to a crystal that really has none."], "caution": "The crystal's structure or ground state is in some doubt; see the notes after the results.", "values": {"sites": {"Sn": {"isomer_shift_mm_per_s": 1.77, "quadrupole_splitting_mm_per_s": 0.08, "Vzz_1e21_V_per_m2": -0.88, "asymmetry": 0.42, "Vzz_axis": "along b", "contact_hyperfine_field_T": null}}}, "structure": {"origin_choice": 2, "cell": {"a": 6.675, "b": 14.839, "c": 25.094}, "sites": [["Rb", "16g", 0.125, 0.125, 0.4396], ["Mn", "8a", 0.125, 0.125, 0.125], ["Sn", "8b", 0.125, 0.125, 0.625], ["Te", "32h", 0.1275, 0.2716, 0.3121]], "relaxed_in": "r²SCAN+rVV10", "starting_structure": "a calculated one, made by putting other elements into a structure from the Materials Project or the Crystallography Open Database and relaxing it with the learned potential PET-OMat"}, "ground_state": {"method": "r²SCAN+rVV10", "program": "dft", "energy_above_hull_meV_per_atom": 27, "magnetic_order": "antiferromagnetic"}, "notes_on_the_results": {"notes": ["At Sn the calculation gives a contact hyperfine field of size 1.8 T.", "By Löwdin's projections, Sn's valence shell holds 1.36 s and 2.41 p electrons, of which the p orbital along the axis of Vzz holds 0.82 electrons, and the two across it 0.80 each on average. These counts move charge from anions to cations, so they compare only between sites with like neighbours, and to about 0.03 electron. In our tests an imbalance of under 0.2 electron followed the gradient poorly. In a few test crystals an s electron was worth about +3.6 mm/s of shift, and a p electron −0.4.", "The remaining notes are on the crystal's structure and ground state.", "The ground state's band edges weren't searched for again with spin–orbit coupling, so its gap with that may be too wide."]}, "run_times": {"this_property": ["r²SCAN+rVV10 single point with electric field gradients (32 atoms, 48 k-points, spin-polarised): 2.2 min on 16 vCPUs (Intel Xeon).", "r²SCAN+rVV10 single point (32 atoms, 48 k-points, spin-polarised): 6.3 min on 16 vCPUs (Intel Xeon).", "Together these used 2.3 vCPU-hours."]}}